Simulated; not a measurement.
{"formula": "C9H14N4O4", "space_group": "P2_1", "property": "band gap", "method": {"name": "HSE06, without phonons or spin–orbit coupling, but for the values that name the coupling", "program": "dft", "known_error": "In our tests on crystals of molecules or rare-gas atoms, HSE06's gap was 2 to 4.6 eV narrower than our G₀W₀'s and 3.8 narrower than one measured band gap, though 0.3 above one edge of absorption."}, "notes": ["Coordinates of k are in the reciprocal axes of the conventional cell."], "structure": {"cell": {"a": 8.467, "b": 7.519, "c": 8.936, "beta": 118.41}, "sites": [["C", "2a", 0.0397, -0.0028, 0.2725], ["C", "2a", 0.0705, 0.0028, 0.1223], ["C", "2a", 0.0828, 0.5104, 0.0503], ["C", "2a", 0.1248, 0.0059, 0.8489], ["C", "2a", 0.3663, 0.3547, 0.6799], ["C", "2a", 0.3724, 0.5516, 0.6379], ["C", "2a", 0.4572, 0, 0.0607], ["C", "2a", 0.4409, 0.2324, 0.5946], ["C", "2a", 0.4392, 0.6428, 0.8095], ["H", "2a", 0.0128, 0.6246, 0.7109], ["H", "2a", 0.0627, 0.3979, 0.7479], ["H", "2a", 0.0434, 0.0115, 0.6001], ["H", "2a", 0.1639, 0.9651, 0.387], ["H", "2a", 0.1817, 0.5875, 0.4035], ["H", "2a", 0.2761, 0.0067, 0.7179], ["H", "2a", 0.2274, 0.3174, 0.6428], ["H", "2a", 0.3237, 0.6784, 0.8263], ["H", "2a", 0.353, 0.2398, 0.4566], ["H", "2a", 0.4256, 0.7788, 0.3786], ["H", "2a", 0.4306, 0.5355, 0.254], ["H", "2a", 0.4689, 0.0143, 0.9456], ["H", "2a", 0.4679, 0.5682, 0.5898], ["H", "2a", 0.4801, 0.2606, 0.1753], ["O", "2a", 0.2028, 0.6202, 0.5182], ["O", "2a", 0.2386, 0.5154, 0.0704], ["O", "2a", 0.4488, 0.0523, 0.6473], ["O", "2a", 0.4685, 0.336, 0.8623], ["N", "2a", 0.0459, 0.5125, 0.1817], ["N", "2a", 0.1544, -0.0011, 0.7152], ["N", "2a", 0.2334, 0.0018, 0.1465], ["N", "2a", 0.2631, 0.0043, 0.011]], "relaxed_in": "r²SCAN+rVV10", "starting_structure": "a measured one from the Crystallography Open Database"}, "values": {"band_gap_eV": 4.62, "gap_type": "indirect", "valence_top_at": "zone-boundary point k = (0.5, 0, 0)", "conduction_bottom_at": "Γ", "least_direct_gap_eV": 4.66, "least_direct_gap_at": "zone-boundary point k = (0.5, 0, 0)", "band_gap_with_spin_orbit_eV": 4.61}, "ground_state": {"method": "r²SCAN+rVV10", "program": "dft", "energy_above_hull_meV_per_atom": 224, "band_gap_eV": 3.51, "magnetic_order": "none"}, "notes_on_the_results": {"notes": ["The gap with spin–orbit coupling is HSE06's, less the 0.01 eV that the coupling takes from the gap in r²SCAN on this structure.", "The remaining notes are on the crystal's structure and ground state.", "Its volume ends 8% smaller than in the measured structure from which it began. The calculation leaves out thermal and zero-point expansion."]}, "run_times": {"this_property": ["HSE06 single point with band energies (62 atoms, 20 k-points, bands at 8 k-points): 97 s on 16 vCPUs (Intel Xeon).", "r²SCAN single point, 2 runs (62 atoms): 17 s (3×3×3 k-mesh) and 40 s (90 k-points) on 16 vCPUs (Intel Xeon).", "r²SCAN single point with band energies, 3 runs (62 atoms, 3×3×3 k-mesh): from 15 s (bands at 16 k-points) to 85 s (bands at 74 k-points) on 16 vCPUs, summing to 2.0 min.", "r²SCAN+SOC single point with band energies (62 atoms, 3×3×3 k-mesh, with a search for the band edges over many further k-points): 4.0 min on 16 vCPUs (Intel Xeon).", "Together these used 2.3 vCPU-hours.", "Of these, the runs added for a study of the band edges with spin–orbit coupling (methods run: r²SCAN, r²SCAN+SOC) used 1.9 vCPU-hours.", "A calculation may also rest on runs that weren't added for it."]}}